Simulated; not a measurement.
{"formula": "Mg4Ir2InGe", "space_group": "P-6m2", "property": "optical response and colour of a metal", "method": {"name": "r²SCAN", "program": "dft", "known_error": "In our tests on 21 metals, its reflectance near 633 nm missed the measured one by 4 percentage points in the median, but by 19 to 28 in copper, TiN and AuAl₂, and in an earlier test by 38 in VN."}, "notes": ["The spectrum is that of independent particles, without local fields or spin–orbit coupling. The free electrons' damping isn't calculated, but taken as 0.1 eV. The transitions between bands are smeared by 0.1 eV, and their lifetimes, which would smooth peaks and dips, are left out.", "A reflectance is a flat surface's at normal incidence, and the colour is that of its mirror reflection in daylight. They and ε are means over polarisations. The film is free-standing and has that mean ε, and the sunlight is AM1.5G. The sphere is far smaller than the wavelength, and a value for a range is a mean over photon energy. The dip is the lowest clear local minimum from 390 to 750 nm, and its place is only rough.", "The lowest plasmon is taken as the first energy at which ε₁ rises through zero with an ε₂ under 2, or under 5 if that zero is sharp. The strongest peak of energy loss can lie far higher. Over 8 eV ε₁ often grazes zero, so the plasmon can be many eV wide, and another zero could have counted. Its energy hasn't been tested against measurement."], "structure": {"cell": {"a": 4.454, "c": 8.52}, "sites": [["Mg", "2g", 0, 0, 0.3311], ["Mg", "2h", "1/3", "2/3", 0.1714], ["Ir", "1a", 0, 0, 0], ["Ir", "1d", "1/3", "2/3", 0.5], ["In", "1e", "2/3", "1/3", 0], ["Ge", "1f", "2/3", "1/3", 0.5]], "relaxed_in": "r²SCAN", "starting_structure": "a calculated one from the Open Quantum Materials Database"}, "values": {"unscreened_plasma_energy_of_free_electrons_eV": 4.8, "least_unscreened_plasma_energy_over_polarisations_eV": 3.07, "polarisation_of_plasmon_and_onset": "across c", "lowest_plasmon_eV": 14.2, "interband_onset_eV": null, "reflectance_percent": {"450 nm": 43, "550 nm": 50, "633 nm": 57, "650 nm": 56}, "permittivity_at_633_nm": {"ε1": -3.5, "ε2": 16}, "dip_in_reflectance": {"wavelength_nm": 740, "reflectance_percent": 49}, "interband_ε2": {"0.5 eV": 29, "0.75 eV": 28, "1 eV": 18, "1.25 eV": 14, "1.5 eV": 14, "2 eV": 15, "3 eV": 7.7, "5 eV": 9.5}, "plasmonic_quality_−ε1/ε2_at_633_nm": 0.22, "colour_CIELAB": {"L*": 76, "a*": 5, "b*": 9, "C*": 10}, "sunlight_absorbed_by_an_opaque_piece_percent": 45, "daylight_through_a_10_nm_film_percent": 36, "width_of_hyperbolic_range_eV": 0.0, "absorption_of_a_small_sphere_in_water_um2_per_um3": {"400 to 700 nm": 21, "700 to 1350 nm": 7.3}, "mean_interband_ε2_from_800_to_2500_nm": 19}, "ground_state": {"method": "r²SCAN", "program": "dft", "energy_above_hull_meV_per_atom": 58, "magnetic_order": "none"}, "notes_on_the_results": {"notes": ["The free electrons' plasma energy is 4.80 eV (5.5 across c and 3.1 along c). The plasmon is given for light polarised across c, where the crystal conducts best. That polarisation's ε₁ first rises through zero at 3.56 eV, but with an ε₂ of 6.2 that is too damped to count as a plasmon. The lowest zero that is sharp, or has little loss, is the plasmon at 14.20 eV.", "Up to 8 eV, the mean ε₂ of the transitions between bands has local peaks of 17 at 1.9 eV, 11 at 4.2 eV and 8.0 at 6.1 eV. For light polarised across c, the ε₂ of the transitions between bands is already over 1 at 0.3 eV, the lowest energy that is looked at, so no onset is given. A clear window, in which it stays under 1 just above the plasmon, is looked for only where the plasmon lies under 5 eV.", "At 633 nm, by axis, ε is −9.4 + 17i across c and 8.3 + 15i along c. Depending on the polarisation, it reflects 64% across c and 43% along c, a contrast of 21 points.", "Between 0.5 and 5 eV, a small sphere of it in water absorbs with its most prominent peak at 3.48 eV, where its cross-section for each volume is 38 μm² per μm³ and ε is −0.80 + 6.5i for the polarisation that absorbs most. By 5 eV that cross-section has risen further, to 52. The sphere's plasmon needs ε₁ near −3.5 and a small ε₂.", "From 1.20 eV to 3.55 eV, ε₁ is negative for one polarisation and positive for another, and that is the widest of several such stretches. But to count as hyperbolic it has to be larger in size than ε₂ in both, and no such range is 0.05 eV wide. Within that stretch it comes nearest at 1.28 eV, where ε is −12 + 20i across c and 2.7 + 4.3i along c."]}, "run_times": {"this_property": ["r²SCAN single point with independent-particle optics (8 atoms, 500 k-points, 106 bands, k·p interpolation between the k-points): 62 s on 4 vCPUs (AMD EPYC)."]}}